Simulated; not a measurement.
{"formula": "Bi12SiO20", "space_group": "I23", "property": "relaxed structure and ground state", "method": {"name": "r²SCAN+D4", "program": "dft", "in_general": "The crystal is relaxed with density functional theory in a plane-wave PAW code, using r²SCAN+D4, with spin. That is r²SCAN, a meta-GGA functional, with the D4 correction for dispersion forces. DFT starts from a learned potential's guess (PET-MAD or PET-OMat) where that lies near the starting structure, and from the starting structure too where the guess goes far. A few collinear magnetic orders are tried wherever a moment survives, and the relaxation keeps the starting symmetry unless such an order lowers it. All this is at 0 K, for perfectly ordered crystals, without zero-point energy, spin–orbit coupling or a Hubbard U. D4 adds an attraction between pairs of atoms, whose strength goes by their elements, their numbers of neighbours and their estimated charges, and a term for triples. For many elements the pairs' strength can change abruptly with the number of neighbours, which put steps of up to 40 meV per atom in the energies of their measured crystals as we scaled the cells. Such steps turned up with Be, Na, Mg, K, Ca, Cr, Mn, Fe, Co, Ni, Rb, Sr, Tc, Ru, Pd, In, Sn, Cs, Ba, Eu, Re, Os, Tl and Pb, though seldom with some of them. Smaller ones, of up to about 7 meV per atom, also turned up with some of the other elements, most often Mo and W.", "caveats": ["Spin–orbit coupling, which is left out, may narrow this gap. In our tests on 266 insulators with bismuth, pooled over methods from PBE and r²SCAN to hybrids and G₀W₀, it took 0.45 eV off the gap in the median, and up to 1.7."]}, "values": {"volume_Å3_per_atom": 15.59, "density_g_per_cm3": 9.22, "formation_energy_eV_per_atom": -1.522, "band_gap_eV": 2.91, "least_direct_gap_eV": 3.22, "magnetic_order": "none"}, "structure": {"cell": {"a": 10.095}, "sites": [["Bi", "24f", 0.0156, 0.1753, 0.3181], ["Si", "2a", 0, 0, 0], ["O", "8c", 0.1972, 0.1972, 0.1972], ["O", "8c", 0.4057, 0.4057, 0.4057], ["O", "24f", 0.0138, 0.3665, 0.7523]], "relaxed_in": "r²SCAN+D4", "starting_structure": "a measured one from the Crystallography Open Database", "before_relaxation": {"space_group": "I23", "cell": {"a": 10.104}, "sites": [["Bi", "24f", 0.0159, 0.1757, 0.3173], ["Si", "2a", 0, 0, 0], ["O", "8c", 0.1965, 0.1965, 0.1965], ["O", "8c", 0.406, 0.406, 0.406], ["O", "24f", 0.0147, 0.3655, 0.7528]]}}, "measured": ["Measured at an unlisted temperature: a = 10.104 Å (Appl. Phys. A 74, S1016, 2002; COD 1533225). The relaxed volume is 0.3% smaller. In the measured cell, the relaxed fractional coordinates put every atom within 0.02 Å of its measured place."], "notes_on_the_results": {"notes": ["Relaxed Bi₁₂SiO₂₀: space group I23, 33 atoms in the primitive cell, 15.59 Å³ per atom, 9.22 g/cm³", "Neighbours: Bi has 5 O (3 at 2.08 to 2.21 and 2 at 2.60 to 2.65 Å) [1 more O at 3.06 Å]. Si has 4 O at 1.65 Å [SiO₄ tetrahedron]. O1 has 3 Bi at 2.21 Å. O2 has 1 Si at 1.65 Å and 3 Bi at 2.65 Å. O3 has 3 Bi (1 at 2.08, 1 at 2.21 and 1 at 2.60 Å, the nearest two 119° apart). The shortest Bi–Bi distance is 3.55 Å and Bi–Si 3.67 Å.", "Formation energy: −1.522 eV per atom, from rhombohedral Bi (space group R-3m), Si (space group Fd-3m) and O₂ molecules.", "Magnetism: no moments survive from a start with parallel spins.", "Band gap (r²SCAN+D4): 2.91 eV, indirect, from Γ to H. The least direct gap is 3.22 eV, at a point near k = (0.6, 0, 0). Spin–orbit coupling, which is left out, may narrow this gap. In our tests on 266 insulators with bismuth, pooled over methods from PBE and r²SCAN to hybrids and G₀W₀, it took 0.45 eV off the gap in the median, and up to 1.7. Here k is in the reciprocal axes of the conventional cell."]}, "run_times": {"this_calculation": ["The learned potential PET-MAD, first guess at the structure, which DFT may not use (33 atoms): 16 s on 4 vCPUs (AMD EPYC).", "r²SCAN+D4 single point (33 atoms, 3×3×3 k-mesh, spin-polarised): 2.2 min on 4 vCPUs (Intel Xeon).", "r²SCAN+D4 relaxation, 2 runs (33 atoms): 20 s (5×5×5 k-mesh, 2 steps) and 51 s (3×3×3 k-mesh, 7 steps) on 16 vCPUs.", "r²SCAN+D4 single point with band energies, 2 runs (33 atoms, 3×3×3 k-mesh): 24 s (bands at 25 k-points) and 30 s (bands at 37 k-points) on 16 vCPUs (AMD EPYC).", "r²SCAN+D4 single point with band energies (33 atoms, 3×3×3 k-mesh, bands at 9 k-points): 64 s on 4 vCPUs (Intel Xeon).", "Together these used 48 vCPU-minutes."]}}